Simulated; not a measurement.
{"formula": "CuCo2F9", "space_group": "C2", "property": "electronic permittivity and Born charges", "method": {"name": "HSE06 perturbation theory, with the ions held, on the structure from r²SCAN+U (U = 2.3 eV on Co), in its magnetic order", "program": "dft", "known_error": "In our tests of HSE06 on 15 magnetic insulators, beside four in which it gave no value or didn't finish, the electronic permittivity was typically 6% from the measured one, and no crystal's mean error was much over 10%, except in two compounds of Eu, whose values were 20 and 51% too high."}, "notes": ["The indices and the reflectance, at normal incidence, hold well below the gap and above the vibrations, and the polarisability is by Clausius and Mossotti's relation. A single permittivity is a mean over directions, and the single index and the reflectance follow from the mean electronic permittivity. The principal indices are listed lowest first, and the birefringence is their spread.", "Tensors have x along a and y in the plane of a and b, and a Born tensor is that of the atom at its site's listed position, with a row for each direction of the field. An element's sites are numbered in the structure's order.", "The structure's stability wasn't tested in HSE06.", "The remaining notes are on the crystal's structure and ground state.", "r²SCAN+U can choose the wrong magnetic order, or give one to a crystal that really has none.", "With a U, an order of the d orbitals can distort a crystal far more than it really does."], "caution": "Some of these results are doubtful; see the notes after them.", "structure": {"cell": {"a": 9.275, "b": 5.334, "c": 6.532, "beta": 90.34}, "sites": [["Cu", "2a", 0, 0, 0], ["Co", "4c", 0.1668, 0.5039, 0.3307], ["F", "2b", 0, 0.5164, 0.5], ["F", "4c", 0.0848, 0.2424, 0.1677], ["F", "4c", 0.0867, 0.743, 0.1614], ["F", "4c", 0.1623, 0.9957, 0.832], ["F", "4c", 0.2493, 0.2785, 0.508]], "relaxed_in": "r²SCAN+U (U = 2.3 eV on Co)", "starting_structure": "a calculated one, made by putting other elements into a structure from the Materials Project or the Crystallography Open Database and relaxing it with the learned potential PET-OMat"}, "values": {"electronic_permittivity": 3.23, "refractive_index": 1.8, "principal_refractive_indices": [1.787, 1.803, 1.805], "birefringence": 0.018, "reflectance_below_the_gap": 0.081, "electronic_polarisability_Å3_per_formula_unit": 16.5, "electronic_permittivity_tensor": [[3.24, 0, 0.03], [0, 3.25, 0], [0.03, 0, 3.21]], "born_charges_e": [{"site": "Cu", "mean": 3.39, "tensor": [[3.45, 0, 0.05], [0, 3.53, 0], [0.1, 0, 3.19]]}, {"site": "Co", "mean": 4.2, "tensor": [[4.06, -0.14, 0.15], [-0.17, 4.22, -0.27], [0.12, -0.08, 4.31]]}, {"site": "F1", "mean": -1.35, "tensor": [[-1.94, 0, 0.93], [0, -0.63, 0], [1.16, 0, -1.49]]}, {"site": "F2", "mean": -1.17, "tensor": [[-0.82, -0.6, -0.52], [-0.61, -1.59, -0.85], [-0.45, -0.73, -1.08]]}, {"site": "F3", "mean": -1.39, "tensor": [[-0.98, 0.76, -0.64], [0.76, -1.86, 1.06], [-0.57, 0.94, -1.32]]}, {"site": "F4", "mean": -1.23, "tensor": [[-2.02, -0.02, 1.04], [-0.03, -0.52, 0.01], [0.92, 0.01, -1.15]]}, {"site": "F5", "mean": -1.43, "tensor": [[-0.98, 0.59, -0.53], [0.59, -1.7, 0.87], [-0.65, 1.08, -1.6]]}]}, "ground_state": {"method": "r²SCAN+U", "program": "dft", "energy_above_hull_meV_per_atom": 25, "magnetic_order": "antiferromagnetic"}, "notes_on_the_results": {"notes": ["Where the gap without exact exchange is narrow or closed, as it is here, HSE06's electronic permittivity can be far off.", "The remaining notes are on the crystal's structure and ground state.", "The crystal's relaxation began in space group P-3m1 with 12 atoms in the primitive cell, and didn't keep that symmetry.", "The crystal has moments on Cu, which has no U, and in our tests on such compounds the gap in r²SCAN+U was typically a third of HSE06's."]}, "run_times": {"this_property": ["HSE06 single point (24 atoms, 30 k-points, spin-polarised): 10 min on 16 vCPUs (AMD EPYC).", "HSE06 DFPT permittivity and Born charges with their ground state (24 atoms, 30 k-points, further k-points of its own for the field's response, spin-polarised): 9.0 min on 32 vCPUs (AMD EPYC).", "Together these used 7.5 vCPU-hours."]}}